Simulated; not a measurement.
{"formula": "PrFeGe3", "space_group": "I4mm", "property": "magnetic ground state among collinear orders", "method": {"name": "r²SCAN", "program": "our DFT code", "known_error": "On metals of V to Ni other than oxides and halides in our tests, it told rightly whether a magnet has a net moment or is an antiferromagnet in 82 of 96, made strong magnets' net moments 14% too large on average, and gave moments to 13 of 22 that have no magnetic order. Its competing phases and elements may have used one too. Put on one zero, their energies agreed within 0.13 meV per atom in nine of ten, but about one magnetic run in fifty ended in another state."}, "notes": ["The moments are spins alone, and a site's is that within a sphere whose radius is about 0.4 of its atom's shortest bond.", "A label such as Ge1 counts that element's sites, in the structure's order.", "The polarisation is averaged over about 0.1 eV.", "Moments that are too large can reverse the polarisation's sign, as they do in iron.", "Pr is calculated as trivalent, with its 4f electrons held in the core, so their moment and levels are left out. Its PAW file is pslibrary's, regenerated with an added f projector that was set by agreement with VASP.", "r²SCAN puts the magnetic metals Cr, Fe and Co too low in energy beside many of their compounds, so one that has been made can seem unstable, most of all where that element is among its competing phases.", "In our tests r²SCAN made most magnetic metals' net moments too large, a few by over half. A weak moment can be several times too large, and even a large one may not be real."], "caution": "Some of these results are doubtful; see the notes after them.", "values": {"magnetic_order_without_4f_moments": "ferromagnetic", "kind_of_order_is_decided_in_this_method": true, "net_moment_without_4f_moments_μB_per_formula_unit": 1.06, "magnetisation_without_4f_moments_T": 0.13, "site_moments_without_4f_moments_μB": {"Pr": -0.08, "Fe": 1.55, "Ge1": -0.06, "Ge2": -0.04}, "spin_polarisation_at_fermi_level_percent_without_4f_moments": 8, "list_of_orders": [{"order": "parallel spins", "energy_meV_per_magnetic_atom": 0}, {"order": "spins opposed in 1/4 of the Fe–Fe pairs at 4.37 Å and 1/4 at 5.83 Å", "energy_meV_per_magnetic_atom": 18.6}, {"order": "spins opposed in half of the Fe–Fe pairs at 4.37 Å and half at 5.83 Å", "energy_meV_per_magnetic_atom": 41}, {"order": "spins opposed in all of the Fe–Fe pairs at 4.37 Å and half at 5.83 Å", "energy_meV_per_magnetic_atom": 42}]}, "structure": {"cell": {"a": 4.368, "c": 9.894}, "sites": [["Pr", "2a", 0, 0, 0], ["Fe", "2a", 0, 0, 0.3301], ["Ge", "2a", 0, 0, 0.5616], ["Ge", "4b", 0, 0.5, 0.2413]], "relaxed_in": "r²SCAN", "starting_structure": "a calculated one from the Materials Project"}, "ground_state": {"method": "r²SCAN", "program": "our DFT code", "energy_above_hull_meV_per_atom": 56}, "notes_on_the_results": {"notes": ["By their coarse meshes of k-points, the list's energies can be several meV off.", "Learned potentials relaxed some other structures of this formula and put them higher, and DFT didn't calculate them, so one may still be lower.", "This is the lowest state found from ten collinear starts. The list's distances and energies, per Fe, are from rougher runs with fewer k-points, on the structure relaxed from parallel spins. With the two compared states relaxed and with the full k-points, the best other state of short period lies 31 meV per Fe higher. An order that turns over less often, as with two layers up and two down, lies closer to parallel spins, at +14.1 meV per Fe with the full k-points, but isn't counted as the best other state. The list leaves out further states, from +74 up."]}}